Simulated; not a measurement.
{"reaction": "ZrF3(OH) → ZrF2(OH) + F", "what": "Loss of F from trifluoro(hydroxo)zirconium as a radical, in the gas", "ligands": {"OH": "hydroxo"}, "about": "Each species is calculated as one uncharged molecule in vacuum, in its lowest form found, whatever its form in a real solid, liquid or vapour. Molecules are chosen to fill series, and some have never been made.", "series": ["Loss of F from MF3(OH) as a radical, in the gas", "Loss of X from Zr(OH)X3 as a radical, in the gas", "Loss of F from ZrF3Z as a radical, in the gas", "Loss of F from ZrFₙ(OH)₄₋ₙ as a radical, in the gas"], "method": {"program": "The DFT code, in Gaussian basis sets, with all electrons and scalar relativity (X2C).", "structures": "Shapes, conformers and spins were searched with the learned potential OrbMol-v2. The lowest few of each spin were then relaxed in PBE0-D3(BJ), which also gave the harmonic vibrations. That used x2c-TZVPPall on C and H, and the energies' basis on other atoms.", "energies": "Single points on those structures, each with a search for lower electronic states, in x2c-TZVPPall (quadruple zeta from K on) with added diffuse functions, and with no counterpoise correction. Open shells are unrestricted, and so is a singlet where that lowers it. Each species has the spin that is lowest in ωB97M-V, which is the main method. ωB97M(2) is a double hybrid. Its second-order term can fail badly for a partly filled d shell, above all in the first row.", "CCSD(T)": "On restricted Hartree–Fock orbitals, in x2c-TZVPPall, plus MP2's change on going to x2c-QZVPPall with added diffuse functions. Hf to Hg instead have cc-pwCVTZ-PP and cc-pwCVQZ-PP, with core potentials. The valence is correlated, with any shells just under it, and the rest is frozen. It isn't extrapolated to a complete basis.", "thermal_terms": "An ideal gas at 1 bar, of rigid rotors with PBE0-D3(BJ)'s unscaled harmonic vibrations. The entropy of modes under about 100 cm⁻¹ is damped by Grimme's formula. Only one conformer counts, so entropies and free energies of floppy molecules are rough. All the methods share these terms, and the spin–orbit shift.", "charges_and_bond_orders": "Intrinsic charges and spin populations come from the DFT code's own form of intrinsic atomic orbitals, and bond orders are Wiberg–Mayer indices in similar orbitals.", "spin_orbit_coupling": "Its shift is that of self-consistent two-component PBE0, in a triple-zeta basis with spin–orbit core potentials on heavy atoms. A light degenerate radical has its first-order lowering instead, and a free F, Cl or Br atom has its hydride's shift plus that lowering (an atom's from the DFT code's built-in PBE atom)."}, "check_against_measurements": "This reaction counts as unchecked, as the check had too few cases like it. On 30 measured transition metals' bond enthalpies (nearly all to F, Cl or methyl, and none of them to Zr or Hf), ωB97M-V is off by a mean of 18 kJ/mol (4.8%), and passes the marks that were set beforehand.", "check_of_the_search": "Of 139 random reactions that were searched again, with 2.5 times the effort and other random starts, 0 of 263 species and 2 of 32 saddles came out over 4 kJ/mol lower. The largest fall in a barrier was 41 kJ/mol (13%). The reaction enthalpies moved by a mean of 0.1 kJ/mol (0.04%). That leaves out 1 whose repeat hadn't ended.", "products_less_reactants": {"enthalpy_at_298_K_kJ_per_mol": {"ωB97M-V": 651.3, "PBE0-D3(BJ)": 637.0, "r²SCAN-D4": 649.1, "ωB97M(2)": 647.2, "CCSD(T)": 648.9}, "agreement": "The 5 values agree on its sign. They span 14 kJ/mol, or 2% of ωB97M-V's.", "its_parts_kJ_per_mol": {"ωB97M-V electronic energy": 656.1, "spin–orbit shift": -1.7, "PBE0-D3(BJ) zero-point energy": -6.3, "heating to 298 K": 3.2}, "PBE0-D3(BJ)_entropy_at_298_K_J_per_mol_K": 143, "ωB97M-V_Gibbs_energy_at_1_bar_kJ_per_mol": {"298 K": 609, "500 K": 581, "700 K": 553}, "D3(BJ)_dispersion's_part_of_PBE0's_value_kJ_per_mol": 2.0}, "the_broken_bond_in_PBE0-D3(BJ)": {"ligand": "F", "distances_Å": {"Zr–F": 1.901}, "bond_order": 0.82, "relaxed_force_constant_N_per_m": 392, "ligand's_intrinsic_charge_e": -0.51, "ligand's_Bader_charge_e": -0.71, "electronic_energy_to_part_the_unrelaxed_fragments_kJ_per_mol": 664, "their_relaxation_afterwards_kJ_per_mol": {"the rest": -22, "the ligand": 0}}, "ceilings_on_the_rate": {"method": "A rough ceiling, as no path was searched: the equilibrium constant, times the rate at which the two products would rejoin if every collision of hard spheres 5 Å across did so, and at most kT/h. A barrier to rejoining, a change of spin or the need to line up makes the real rate lower, perhaps by powers of ten. It's the forward rate alone, in the high-pressure limit, so a small molecule at a reactor's pressure can be far slower, and a surface far faster. The rates aren't checked against measurements, and an error of 10 kJ/mol changes one 8-fold at 300 °C. The methods share their entropies, whose error can be tenfold too, and isn't in the spread.", "200 °C": {"log10_of_the_rate_per_s": {"ωB97M-V": -54.5, "PBE0-D3(BJ)": -53.0, "r²SCAN-D4": -54.3, "ωB97M(2)": -54.1, "CCSD(T)": -54.3}, "spread_across_methods_in_powers_of_ten": 1.6, "in_ωB97M-V": {"set_by": "the products' parting", "ΔH_kJ_per_mol": 651, "log10_of_the_prefactor_of_exp(−ΔH/RT)_per_s": 17.4}}, "300 °C": {"log10_of_the_rate_per_s": {"ωB97M-V": -42.1, "PBE0-D3(BJ)": -40.8, "r²SCAN-D4": -41.9, "ωB97M(2)": -41.7, "CCSD(T)": -41.8}, "spread_across_methods_in_powers_of_ten": 1.3, "in_ωB97M-V": {"set_by": "the products' parting", "ΔH_kJ_per_mol": 651, "log10_of_the_prefactor_of_exp(−ΔH/RT)_per_s": 17.3}}, "400 °C": {"log10_of_the_rate_per_s": {"ωB97M-V": -33.3, "PBE0-D3(BJ)": -32.2, "r²SCAN-D4": -33.1, "ωB97M(2)": -33.0, "CCSD(T)": -33.1}, "spread_across_methods_in_powers_of_ten": 1.1, "in_ωB97M-V": {"set_by": "the products' parting", "ΔH_kJ_per_mol": 651, "log10_of_the_prefactor_of_exp(−ΔH/RT)_per_s": 17.2}}}, "species": [{"species": "ZrF3(OH)", "name": "trifluoro(hydroxo)zirconium", "formula": "HF3OZr", "spin": "singlet", "starts_relaxed": {"by the learned potential": 24, "by DFT, until clearly higher": 3}, "in_PBE0-D3(BJ)": {"bonds_to_the_centre": [{"ligand": "F", "count": 3, "distances_Å": {"Zr–F": 1.901}, "bond_order": 0.82, "relaxed_force_constant_N_per_m": 392, "ligand's_intrinsic_charge_e": -0.51}, {"ligand": "OH", "count": 1, "distances_Å": {"Zr–O": 1.897}, "bond_order": 1.06, "relaxed_force_constant_N_per_m": 443, "ligand's_intrinsic_charge_e": -0.37}], "angles_degrees": {"F–Zr–F": [109], "F–Zr–O": [110]}, "centre's_charge_e": {"intrinsic": 1.9, "Bader": 2.76}, "dipole_moment_D": 2.59, "highest_filled_level_eV": -10.29, "orbital_gap_eV": 9.57, "zero_point_energy_kJ_per_mol": 47.8, "entropy_at_298_K_J_per_mol_K": 351, "strongest_harmonic_infrared_bands_[cm⁻¹,km/mol]": [[177, 29], [203, 336], [665, 492], [743, 184], [4011, 284]], "atoms_Å": "Zr 0.000 0.000 0.000; F 0.246 -1.181 -1.469; F 0.092 1.796 -0.615; F -1.711 -0.307 0.768; O 1.349 -0.303 1.299; H 2.022 -0.456 1.954"}}, {"species": "ZrF2(OH)", "name": "difluoro(hydroxo)zirconium", "formula": "HF2OZr", "spin": "doublet", "⟨S²⟩_in_ωB97M-V": 0.751, "starts_relaxed": {"by the learned potential": 24, "by DFT, until clearly higher": 5}, "in_PBE0-D3(BJ)": {"bonds_to_the_centre": [{"ligand": "F", "count": 2, "distances_Å": {"Zr–F": 1.91}, "bond_order": 0.81, "relaxed_force_constant_N_per_m": 372, "ligand's_intrinsic_charge_e": -0.52}, {"ligand": "OH", "count": 1, "distances_Å": {"Zr–O": 1.905}, "bond_order": 1.07, "relaxed_force_constant_N_per_m": 422, "ligand's_intrinsic_charge_e": -0.38}], "angles_degrees": {"F–Zr–F": [120], "F–Zr–O": [120]}, "centre's_charge_e": {"intrinsic": 1.43, "Bader": 2.15}, "centre's_intrinsic_spin_population": 1.03, "dipole_moment_D": 2.47, "highest_filled_level_eV": -5.39, "orbital_gap_eV": 3.49, "zero_point_energy_kJ_per_mol": 41.5, "entropy_at_298_K_J_per_mol_K": 335, "strongest_harmonic_infrared_bands_[cm⁻¹,km/mol]": [[200, 91], [378, 97], [658, 193], [722, 186], [4006, 244]], "atoms_Å": "Zr 0.000 0.000 0.000; F 0.314 0.348 -1.852; F 0.212 1.395 1.288; O -0.529 -1.741 0.563; H -0.794 -2.610 0.846"}}, {"species": "F", "name": "fluorine atom", "formula": "F", "smiles": "[F]", "spin": "doublet", "⟨S²⟩_in_ωB97M-V": 0.752}], "run_times": ["search over shapes, conformers and spins, with the learned potential OrbMol-v2, 2 runs (5 to 6 atoms): 15 to 19 s each on 4 vCPUs (AMD EPYC).", "PBE0-D3(BJ) relaxations and vibrations, in the DFT code, 3 runs (1 to 6 atoms): 4 to 504 s each on 4 vCPUs (AMD EPYC).", "single points in four functionals, with PBE0's charges and bond orders, in the DFT code, 3 runs (1 to 6 atoms): 3 to 101 s each on 4 vCPUs (AMD EPYC).", "PBE0 single points without and with spin–orbit coupling, in the DFT code, 3 runs (2 to 6 atoms): 3 to 39 s each on 4 vCPUs (AMD EPYC).", "CCSD(T) in a triple-zeta basis, and MP2 in a quadruple-zeta one, in the DFT code, 2 runs (5 to 6 atoms): 41 to 86 s each on 8 vCPUs (AMD EPYC).", "CCSD(T) in a triple-zeta basis, and MP2 in a quadruple-zeta one, in the DFT code (1 atoms): 4 s on 4 vCPUs (AMD EPYC).", "PBE0-D3(BJ) single points of the two unrelaxed fragments, in the DFT code (5 atoms): 10 s on 4 vCPUs (AMD EPYC)."]}